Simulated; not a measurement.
{"step": "CH2CN* → CHCN* + H*", "face": "RuAl(110)", "about": "Part of a network of reactions for the thermal atomic layer deposition of RuAl on itself. The slab was cut from the crystal at rev-vdW-DF2's lattice (a = 2.993 Å), and is 6.3 Å thick, with its lowest 50% of atoms held and Al and Ru outermost. In rev-vdW-DF2 its surface energy is 42% above that of the lowest face that was tried, (100), at chemical potentials midway between those of the film's equilibria with its two neighbouring solids. In rev-vdW-DF2's tests of this slab with Cl, CO and an adatom, a finer k-mesh than the energies' moved an energy of adsorption by up to 0.007 eV (0.4%), a wider cell (where the site was the same) by 0.01 eV (0.6%), and more held layers by 0.05 eV (2.7%), where the percentages are of those energies' mean size. The clean slab has no moment in rev-vdW-DF2, but r²SCAN+rVV10 has a magnetic state that is 1 meV an atom lower, which isn't used.", "method": "Plane-wave PAW DFT in our DFT code. rev-vdW-DF2 made the structures and vibrations, from starts that learned potentials proposed, and r²SCAN+rVV10, optB88-vdW and RPBE are single points on those structures. optB88-vdW is close kin to rev-vdW-DF2, so their agreement shows little, and RPBE has no dispersion, so it binds large fragments too weakly. A star marks what is adsorbed. Each fragment is alone in its cell on a clean face, where a film that grows is crowded and rough. Energies are electronic, with no zero-point energy unless they say so. The slab is Al32Ru32, with its lowest 32 atoms held, in a cell of 1.01 nm² by 22.5 Å, with a dipole correction. Its k-mesh is 2×2 shifted for structures and 3×3 for energies, which are extrapolated from a Gaussian smearing of 0.2 eV. Each energy had a search for lower electronic states. rev-vdW-DF2's also tested for a magnet, and the other methods have spin only where it found one. Wavenumbers are with the slab held still, so by the reduced mass the stretch of a bond to one of its atoms is too low, by up to about half where that atom is much the lighter. Reactants and products are each at their lowest found, and apart, from runs that aren't among those timed here. Atoms count as bonded within 1.22 times the sum of their covalent radii plus 0.1 Å, and hollows of different stacking aren't told apart.", "search": "The learned potential PET-MAD began 18 scans and 40 guesses with the bonds half made, and refined the lowest, which it also tried at 24 other places. Another learned potential climbed from 32 copies of the lowest tops. DFT tried 2 of the lowest paths, and a lower one may exist. Moves between sites and conformers are taken to be faster than the step. One calculator jumped between all these structures, which is the likely cause of any warning on its trajectory's energy.", "known_errors": ["Against 15 barriers of small molecules on Ru, Rh, Ir and NiAl, derived from measurements (three are those of functionals that match molecular beams, one of them RPBE), the mean absolute error was 0.41 eV (46% of the mean size) in rev-vdW-DF2, 0.50 (55%) in r²SCAN+rVV10, 0.35 (39%) in optB88-vdW and 0.16 (18%) in RPBE. On average rev-vdW-DF2 put the 7 from the gas 0.56 eV (77%) too low, the 5 splittings on the surface 0.29 eV (31%) too low and the 3 recombinations 0.28 eV (22%) too high. In rev-vdW-DF2, 29 differences between them of over 0.2 eV (0.87 on average) were 58% off, and 86% had the right sign. So rev-vdW-DF2 missed our pass mark (0.2 eV and 25%, with differences under 50% off and 85% right in sign). RPBE met it. Trends between faces are barely tested. No measured case had a halogen, a precursor or a large ligand, or was on Mo or a silicide.", "A random 162 steps were searched again on PET-MAD alone, about three times as hard and from another seed. In rev-vdW-DF2 its top was over 0.1 eV lower (about 14% of a typical barrier) in 24, and that much higher in 11. Only 10 of the lower ones were converged saddles that lead to the products, and those were at most 0.5 eV lower.", "As a test of the program alone, VASP made r²SCAN+rVV10 single points on the same structures for 1099 steps of smaller fragments without spin. Its barriers differed from our DFT code's by a mean 0.004 eV (0.6% of their mean size), and by at most 0.03."], "outcome": "The top is a saddle that was converged on DFT's forces, with a negative curvature along its mode. DFT relaxations from its two sides gave the structures before and after it. Those could stop at 0.05 eV/Å, so either may be a shelf and no true minimum.", "top_above_the_reactants_eV": {"rev-vdW-DF2": 0.86, "r²SCAN+rVV10": 0.88, "optB88-vdW": 0.96, "RPBE": 0.87, "range": "0.10 eV, 11% of their mean size (0.10 eV without RPBE)"}, "reaction_energy_eV": {"rev-vdW-DF2": 0.22, "r²SCAN+rVV10": 0.13, "optB88-vdW": 0.31, "RPBE": 0.26, "range": "0.18 eV, 78% of their mean size (0.18 eV without RPBE)", "signs": "agree"}, "rates": {"about": "By transition-state theory, at kT/h over the highest in free energy of the top and the two sides, with no tunnelling, diffusion or count of equivalent paths. Where two fragments meet, a constant is per site, and is to be multiplied by both coverages. The adsorbate's atoms vibrate harmonically on a rigid slab, with imaginary modes and those under 50 cm⁻¹ raised to that, which understates the entropy of what is loosely bound.", "°C": [200, 300, 400], "forward": {"rev-vdW-DF2_zero_point_change_to_the_top_eV": -0.18, "rev-vdW-DF2_prefactor_over_the_top_at_300_°C_per_s": "7.5e+12", "log10_rate_constant_per_s": {"rev-vdW-DF2": [5.5, 6.9, 7.8], "r²SCAN+rVV10": [5.3, 6.6, 7.6], "optB88-vdW": [4.5, 6.0, 7.1], "RPBE": [5.4, 6.8, 7.7], "range": [1.0, 0.9, 0.7], "range_without_RPBE": [1.0, 0.9, 0.7]}}, "backward": {"rev-vdW-DF2_zero_point_change_to_the_top_eV": 0.0, "rev-vdW-DF2_prefactor_over_the_top_at_300_°C_per_s": "8.0e+12", "log10_rate_constant_per_s": {"rev-vdW-DF2": [6.1, 7.3, 8.2], "r²SCAN+rVV10": [4.9, 6.3, 7.3], "optB88-vdW": [6.1, 7.3, 8.2], "RPBE": [6.4, 7.5, 8.4], "range": [1.5, 1.2, 1.1], "range_without_RPBE": [1.2, 1.0, 0.9]}}}, "in_rev-vdW-DF2": {"apart": {"CH2CN*": "C to 1 Ru; C to 2 Ru; N to 1 Al and 2 Ru", "CHCN*": "C to 2 Ru; C to 1 Al and 1 Ru; N to 2 Al and 1 Ru", "H*": "H to 2 Ru"}, "along_the_path": {"before": {"eV_against_the_top_on_the_structures_mesh": -0.59, "parting_C1–H2_Å": 1.09, "bonded": "C to 1 Ru; C to 2 Al and 1 Ru; N to 2 Al and 1 Ru"}, "top": {"eV_against_the_top_on_the_structures_mesh": 0.0, "parting_C1–H2_Å": 1.55, "bonded": "C to 2 Ru; H to 1 Ru; C to 1 Al and 1 Ru; N to 1 Al and 1 Ru"}, "after": {"eV_against_the_top_on_the_structures_mesh": -0.67, "parting_C1–H2_Å": 3.08, "bonded": "C to 2 Ru; H to 2 Ru; C to 1 Al and 1 Ru; N to 2 Al and 1 Ru"}}, "at_the_top": {"bonds_to_the_slab_Å": {"C1–Ru(s)": [2.15, 2.17], "H2–Ru(s)": [1.69], "C4–Ru(s)": [2.05], "C4–Al(s)": [2.19], "N5–Ru(s)": [1.99], "N5–Al(s)": [2.08]}, "own_bonds_Å": {"C1–H3": 1.09, "C1–C4": 1.44, "C4–N5": 1.3}, "bader_charge_e": -1.3, "bader_charges_e": {"C1": -0.24, "H2": -0.05, "H3": 0.08, "C4": 0.21, "N5": -1.3}, "work_function_eV": {"clean": 4.91, "with_it": 4.77}, "d_band_centre_of_the_bonded_atoms_when_clean_eV": -0.83, "largest_move_of_a_slab_atom_Å": 0.28, "wavenumbers_cm-1": "866i 203 276 313 357 395 455 502 560 815 910 1077 1445 1741 3032", "structure_Å": "C1 0.00 0.00 1.71; H2 1.16 1.03 1.72; H3 -0.52 0.28 2.63; C4 0.38 -1.36 1.48; N5 1.38 -2.19 1.40; Ru(s) 0.62 1.39 0.17; Ru(s) -1.09 -0.94 0.11; Al(s) 1.69 -0.92 -0.22; Ru(s) 2.34 -3.38 0.13"}}, "run_times": ["a search for a fragment's poses with the learned potential PET-MAD (69 atoms): 409 s on 16 vCPUs (Intel Xeon).", "a search for a step's saddles with the learned potential PET-MAD (69 atoms): 259 s on 16 vCPUs (Intel Xeon).", "rev-vdW-DF2 search for a saddle and its ends in our DFT code, with the learned potential PET-MAD choosing the steps (69 atoms): 516 s on 16 vCPUs (Intel Xeon).", "rev-vdW-DF2 relaxation of a slab in our DFT code (64 atoms): 22 s on 16 vCPUs (AMD EPYC).", "rev-vdW-DF2 single point on a slab in our DFT code, with a search for lower electronic states, 3 runs (64 to 69 atoms): 40 to 566 s each on 16 vCPUs (AMD EPYC, Intel Xeon).", "r²SCAN+rVV10 single point on a slab in our DFT code, with a search for lower electronic states, 2 runs (64 to 69 atoms): 60 to 95 s each on 16 vCPUs (AMD EPYC).", "optB88-vdW single point on a slab in our DFT code, with a search for lower electronic states, 2 runs (64 to 69 atoms): 61 to 69 s each on 16 vCPUs (Intel Xeon).", "RPBE single point on a slab in our DFT code, with a search for lower electronic states, 2 runs (64 to 69 atoms): 21 to 22 s each on 16 vCPUs (AMD EPYC, Intel Xeon).", "searches for saddles and their ends with a learned potential, and not DFT (69 atoms): 20 s on one shared H100.", "rev-vdW-DF2 force constants of an adsorbate by finite differences in our DFT code (69 atoms): 442 s on 16 vCPUs (AMD EPYC)."]}